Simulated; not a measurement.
{"material": "amorphous SiO₂/largely crystalline HfO₂ with an oxide layer of 50% Rb and 50% Zr", "family": "dipole layers between amorphous silica and largely crystalline hafnia", "design": {"dopant": "Rb", "codopant": "Zr", "share": 50}, "added_cations_1e14_per_cm2": {"Rb": 3.63, "Zr": 3.63}, "method": "Learned potentials made this structure. NEP89 quenched the two films, and PET-MAD relaxed them, and then, with every mass set to 25 u, melted the middle of the stack at 5000 K, held it at 3200 K for 4.5 ps, cooled it to 1400 K in 9 ps and then to 100 K, and relaxed it. r²SCAN at 500 eV (PAW, Γ point, dipole correction) then relaxed it for up to 12 steps, towards 0.12 eV/Å. Atoms tagged 0 stayed where the potentials put them, and those tagged 2 moved as one body. The undoped stacks' and crystalline oxides' values were calculated beforehand in the DFT code, with the same PAW files. A threshold shift is the vacuum step of a blank, which is the same stack with a layer of HfO₂, less this stack's.", "check_against_measurements": "This method missed its check: for six elements, differences between mean shifts were 0.32 V off, where 0.25 was allowed and predicting no change gives 0.44. That supports a large change's direction, and not its size. The other quantities are unchecked. No measured shift was compared for Rb. No measured shift was compared for Zr.", "limits": "There is no silicon channel, gate metal or fixed charge, and the layer was put at the interface by hand. The potentials have no explicit long-range electrostatics. PET-MAD's energies favour large dipoles more than r²SCAN's do, so it probably exaggerates differences between layers. The slab's free faces can set its gap. The melt's height is fixed by an assumed volume for each oxide, which the added thickness mostly repeats.", "note": "This is one small glass. Its step scatters from glass to glass by 0.6 to 1.2 V, depending on the layer, so only the mean of many is a prediction. A state's shares are as the DFT code divides it among the atoms, and another division would give other shares.", "zero_of_the_shifts": "The blank only adds HfO₂ to HfO₂, which should shift nothing, yet its vacuum step lies 0.26 ± 0.05 V from that of the stack with no layer, for an unknown cause. So the zero of these shifts is unsure by about that much, and those from the blank were mostly more negative than the measured ones.", "threshold_shift_of_all_cells_V": {"mean": -1.13, "standard_error": 0.084, "cells": 127, "mean_from_the_stack_with_no_layer": -0.869}, "r2SCAN": {"vacuum_step_hafnia_less_silica_eV": -0.486, "slab_gap_eV": 4.226, "highest_filled_state_shares": {"O": 0.94, "Si": 0.0, "Hf": 0.04, "Rb": 0.0, "Zr": 0.02}, "lowest_empty_state_shares": {"O": 0.67, "Si": 0.26, "Hf": 0.02, "Rb": 0.04, "Zr": 0.02}, "threshold_shift_V": -1.107, "largest_force_left_eV_per_angstrom": 0.115, "dopants": {"Rb": {"effective_coordination_number": 6.49, "oxygen_bond_angstrom": 3.007, "share_of_its_oxygens_on_Si": 0.56, "share_of_its_oxygens_on_Hf": 0.48}, "Zr": {"effective_coordination_number": 5.74, "oxygen_bond_angstrom": 2.096, "share_of_its_oxygens_on_Si": 0.09, "share_of_its_oxygens_on_Hf": 0.91}}, "Si_O_Si_bridges": 46, "oxygens_on_one_Si": 4, "O_O_bonds": 0}, "structure_from_the_learned_potentials": {"cell_angstrom": [10.5, 10.5, 29.0], "elements": "O O O Si O Si O Si O O O Si Si O Si O Si O O Si O O O Si Si O O O Si Si O Si O Si O Si O Si O Si O O Si O Si O O O O Si O O O O O O O O O O Si O Si O Si O O O O O Si O O O O O Hf O Hf Hf Hf Hf O O O O Hf O O Hf O O Hf O O Hf O O Hf O O O Hf O O O O Hf O Hf Hf O O O Hf O Hf O Hf O Hf O O Hf O O O O O O O O O O Hf Hf O Hf O Hf O O Hf O Rb Zr Rb Zr O Zr Zr Rb O O Rb O O O O O O O", "tags": "000101100101110000010110110111000110101010011011010010101100001101010001111121112211212122222212221121112121221222111212111222212112112122122112111111111111111111", "positions_angstrom": [[5.747, 2.725, 7.623], [1.735, 3.892, 5.654], [0.318, 4.396, 7.801], [6.148, 3.184, 9.122], [6.294, 5.914, 7.483], [4.914, 4.261, 11.616], [1.365, 3.921, 10.36], [0.259, 4.372, 6.174], [9.318, 0.576, 5.393], [8.312, 5.445, 12.253], [5.131, 6.697, 5.387], [0.17, 8.797, 11.885], [0.619, 4.975, 9.308], [1.419, 3.142, 13.165], [8.843, 1.992, 6.053], [10.344, 5.91, 5.77], [7.461, 5.685, 8.585], [9.013, 8.357, 6.033], [1.593, 8.544, 7.757], [6.965, 8.218, 10.389], [6.5, 4.325, 5.432], [5.653, 8.886, 9.744], [9.726, 10.106, 12.114], [5.953, 2.95, 6.034], [1.652, 7.977, 9.281], [6.796, 7.834, 11.945], [3.918, 0.04, 8.62], [9.776, 5.412, 10.134], [9.753, 5.916, 11.692], [4.282, 8.957, 8.948], [9.634, 3.344, 5.563], [9.035, 6.769, 6.235], [1.346, 0.962, 8.425], [1.706, 4.212, 11.997], [5.576, 2.908, 12.242], [6.416, 5.857, 5.854], [0.679, 8.763, 10.313], [2.049, 9.017, 6.274], [6.227, 1.813, 9.955], [10.226, 0.905, 8.456], [7.217, 6.736, 9.779], [4.352, 7.884, 7.726], [3.193, 3.701, 6.382], [1.482, 6.368, 9.215], [7.023, 6.369, 12.674], [0.735, 9.336, 5.417], [3.111, 8.366, 9.914], [5.675, 5.537, 12.258], [9.304, 1.963, 7.622], [6.0, 1.436, 11.559], [8.743, 6.346, 7.807], [9.842, 10.011, 7.729], [0.685, 5.457, 12.326], [4.4, 3.028, 5.469], [8.071, 9.386, 10.22], [3.531, 5.275, 6.864], [5.121, 4.155, 9.979], [3.329, 4.499, 11.963], [7.236, 1.981, 5.718], [2.794, 10.474, 6.382], [9.833, 9.723, 6.129], [7.792, 6.409, 5.279], [8.681, 0.172, 11.011], [7.598, 1.02, 11.881], [3.943, 6.858, 6.49], [9.644, 0.991, 9.968], [7.516, 4.09, 8.902], [9.716, 7.502, 11.967], [2.828, 7.73, 5.676], [3.059, 2.506, 7.505], [2.815, 0.906, 7.734], [4.961, 0.364, 12.024], [0.412, 4.875, 18.018], [6.082, 8.886, 16.376], [2.135, 9.799, 16.559], [7.571, 7.828, 18.067], [0.522, 5.527, 23.29], [7.147, 6.794, 14.182], [8.961, 4.555, 17.327], [0.686, 1.448, 19.51], [2.273, 8.191, 22.186], [7.52, 5.527, 23.29], [9.736, 9.119, 16.031], [7.4, 2.924, 17.974], [7.522, 6.78, 21.707], [7.902, 10.431, 18.296], [9.271, 8.19, 22.188], [9.234, 7.849, 20.025], [7.519, 4.056, 21.903], [5.768, 2.94, 22.192], [0.52, 9.306, 21.903], [9.269, 4.379, 23.718], [7.522, 0.275, 23.296], [7.519, 1.529, 21.715], [3.464, 7.535, 17.842], [0.521, 0.274, 23.297], [5.776, 9.628, 23.718], [2.271, 4.377, 23.72], [3.157, 6.253, 16.236], [2.285, 2.738, 20.026], [7.524, 9.308, 21.899], [5.676, 7.967, 19.896], [7.38, 6.52, 19.61], [3.949, 5.101, 17.99], [5.766, 1.572, 23.669], [4.937, 6.268, 15.57], [2.269, 6.82, 23.658], [0.324, 6.34, 19.561], [5.771, 6.822, 23.66], [4.02, 5.527, 23.288], [5.632, 3.971, 18.464], [4.017, 4.054, 21.9], [9.269, 9.626, 23.721], [9.272, 1.57, 23.669], [0.991, 9.255, 15.111], [8.964, 5.32, 19.396], [6.055, 9.33, 18.367], [2.268, 1.567, 23.671], [9.394, 8.869, 17.986], [5.768, 4.382, 23.714], [4.107, 1.209, 19.592], [5.808, 2.739, 20.08], [2.341, 0.229, 19.838], [2.269, 2.937, 22.195], [0.52, 6.779, 21.705], [4.021, 6.78, 21.705], [2.273, 9.625, 23.716], [5.653, 5.391, 19.933], [9.273, 6.82, 23.662], [5.935, 0.299, 19.826], [2.351, 7.939, 20.128], [0.521, 1.527, 21.713], [2.164, 5.396, 19.765], [4.178, 10.132, 18.231], [9.269, 2.939, 22.194], [3.854, 6.533, 19.599], [4.018, 1.528, 21.713], [5.774, 8.191, 22.186], [6.835, 5.423, 17.672], [4.023, 0.274, 23.296], [4.025, 9.307, 21.902], [9.361, 2.306, 19.99], [7.536, 1.572, 19.501], [0.521, 4.054, 21.903], [8.27, 0.788, 15.064], [0.947, 2.783, 15.284], [4.062, 8.112, 12.904], [2.218, 9.2, 18.437], [1.294, 8.956, 13.003], [2.228, 3.874, 18.229], [6.801, 6.961, 16.117], [2.245, 0.883, 11.542], [0.94, 0.872, 14.825], [1.121, 2.235, 17.654], [4.206, 0.775, 15.65], [0.161, 10.203, 18.729], [4.143, 2.543, 18.048], [9.658, 3.312, 15.814], [2.302, 4.258, 16.061], [0.582, 7.682, 18.11], [8.767, 6.138, 16.295], [2.071, 7.486, 15.188]]}, "structure_after_r2SCAN": {"cell_angstrom": [10.5, 10.5, 29.0], "elements": "O O O Si O Si O Si O O O Si Si O Si O Si O O Si O O O Si Si O O O Si Si O Si O Si O Si O Si O Si O O Si O Si O O O O Si O O O O O O O O O O Si O Si O Si O O O O O Si O O O O O Hf O Hf Hf Hf Hf O O O O Hf O O Hf O O Hf O O Hf O O Hf O O O Hf O O O O Hf O Hf Hf O O O Hf O Hf O Hf O Hf O O Hf O O O O O O O O O O Hf Hf O Hf O Hf O O Hf O Rb Zr Rb Zr O Zr Zr Rb O O Rb O O O O O O O", "tags": "000101100101110000010110110111000110101010011011010010101100001101010001111121112211212122222212221121112121221222111212111222212112112122122112111111111111111111", "positions_angstrom": [[5.747, 2.725, 7.623], [1.735, 3.892, 5.654], [0.318, 4.396, 7.801], [6.169, 3.159, 9.123], [6.294, 5.914, 7.483], [4.93, 4.203, 11.599], [1.452, 3.844, 10.278], [0.259, 4.372, 6.174], [9.318, 0.576, 5.393], [8.28, 5.252, 12.015], [5.131, 6.697, 5.387], [0.162, 8.606, 11.793], [0.715, 4.932, 9.281], [1.525, 2.855, 12.982], [8.843, 1.992, 6.053], [10.344, 5.91, 5.77], [7.461, 5.685, 8.585], [9.013, 8.357, 6.033], [1.593, 8.544, 7.757], [6.961, 8.218, 10.369], [6.5, 4.325, 5.432], [5.637, 8.872, 9.744], [9.76, 9.939, 12.075], [5.953, 2.95, 6.034], [1.664, 7.911, 9.244], [6.827, 7.783, 11.908], [3.918, 0.04, 8.62], [9.873, 5.388, 10.063], [9.774, 5.743, 11.649], [4.271, 8.957, 8.947], [9.634, 3.344, 5.563], [9.035, 6.769, 6.235], [1.346, 0.962, 8.425], [1.749, 4.04, 11.933], [5.627, 2.865, 12.209], [6.416, 5.857, 5.854], [0.569, 8.596, 10.203], [2.049, 9.017, 6.274], [6.306, 1.784, 9.94], [10.226, 0.905, 8.456], [7.209, 6.738, 9.757], [4.352, 7.884, 7.726], [3.193, 3.701, 6.382], [1.616, 6.298, 9.156], [7.096, 6.267, 12.53], [0.735, 9.336, 5.417], [3.084, 8.385, 9.905], [5.69, 5.501, 12.196], [9.304, 1.963, 7.622], [6.092, 1.402, 11.548], [8.743, 6.346, 7.807], [9.842, 10.011, 7.729], [0.653, 5.204, 12.321], [4.4, 3.028, 5.469], [8.066, 9.379, 10.179], [3.531, 5.275, 6.864], [5.109, 4.093, 9.96], [3.353, 4.44, 11.949], [7.236, 1.981, 5.718], [2.794, 10.474, 6.382], [9.833, 9.723, 6.129], [7.792, 6.409, 5.279], [8.737, 0.112, 11.006], [7.69, 0.996, 11.874], [3.943, 6.858, 6.49], [9.686, 0.958, 9.98], [7.516, 4.09, 8.902], [9.715, 7.321, 11.974], [2.828, 7.73, 5.676], [3.059, 2.506, 7.505], [2.815, 0.906, 7.734], [5.09, 0.294, 12.01], [0.695, 4.354, 17.717], [6.338, 8.427, 16.136], [2.452, 9.347, 16.285], [7.853, 7.328, 17.793], [0.827, 4.984, 22.972], [7.482, 6.665, 13.996], [9.223, 4.062, 17.039], [0.986, 0.939, 19.201], [2.578, 7.648, 21.868], [7.826, 4.985, 22.972], [10.005, 8.657, 15.778], [7.677, 2.396, 17.656], [7.828, 6.237, 21.389], [8.211, 9.918, 18.032], [9.576, 7.648, 21.871], [9.547, 7.325, 19.709], [7.825, 3.513, 21.585], [6.073, 2.397, 21.875], [0.826, 8.763, 21.585], [9.575, 3.837, 23.4], [7.828, -0.268, 22.978], [7.824, 0.986, 21.397], [3.77, 7.032, 17.527], [0.826, -0.269, 22.979], [6.081, 9.085, 23.4], [2.576, 3.834, 23.402], [3.457, 5.777, 15.921], [2.59, 2.218, 19.699], [7.829, 8.766, 21.581], [5.97, 7.434, 19.602], [7.67, 5.985, 19.313], [4.261, 4.6, 17.669], [6.071, 1.029, 23.351], [5.242, 5.771, 15.26], [2.574, 6.277, 23.34], [0.636, 5.819, 19.246], [6.076, 6.28, 23.342], [4.325, 4.984, 22.971], [5.923, 3.447, 18.155], [4.323, 3.511, 21.582], [9.574, 9.083, 23.403], [9.578, 1.027, 23.351], [1.254, 8.809, 14.893], [9.258, 4.807, 19.1], [6.35, 8.834, 18.116], [2.574, 1.024, 23.353], [9.692, 8.355, 17.732], [6.074, 3.839, 23.397], [4.39, 0.702, 19.285], [6.099, 2.222, 19.762], [2.627, -0.284, 19.54], [2.574, 2.394, 21.877], [0.826, 6.236, 21.387], [4.326, 6.237, 21.387], [2.579, 9.082, 23.398], [5.951, 4.856, 19.634], [9.579, 6.278, 23.344], [6.227, -0.201, 19.543], [2.652, 7.405, 19.809], [0.826, 0.984, 21.395], [2.474, 4.871, 19.44], [4.47, 9.62, 17.969], [9.574, 2.396, 21.876], [4.162, 6.014, 19.286], [4.323, 0.985, 21.395], [6.079, 7.648, 21.868], [7.132, 4.907, 17.392], [4.328, -0.268, 22.978], [4.331, 8.764, 21.584], [9.662, 1.789, 19.67], [7.832, 1.06, 19.198], [0.826, 3.511, 21.585], [8.449, 0.304, 14.898], [1.187, 2.309, 15.098], [4.142, 7.9, 12.787], [2.518, 8.692, 18.147], [1.4, 8.661, 12.779], [2.538, 3.385, 17.919], [7.071, 6.507, 15.895], [2.346, 0.634, 11.568], [1.254, 0.422, 14.54], [1.421, 1.742, 17.326], [4.542, 0.284, 15.371], [0.472, 9.699, 18.413], [4.439, 2.028, 17.723], [9.874, 2.79, 15.561], [2.583, 3.798, 15.773], [0.887, 7.165, 17.795], [9.046, 5.645, 16.011], [2.383, 7.047, 14.88]]}, "run_times": ["melt and quench of 2 cells with the learned potential PET-MAD, 64 runs (162 atoms): 2,123 to 4,220 s each on 4 vCPUs (AMD EPYC, Intel Xeon).", "r²SCAN relaxation, 127 runs (162 atoms): 100 to 1,238 s each on 16 vCPUs (AMD EPYC, Intel Xeon).", "HSE06 single point, 4 runs (162 atoms): 411 to 592 s each on 16 vCPUs (AMD EPYC)."]}